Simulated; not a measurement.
{"formula": "LaGaO3", "space_group": "R-3c", "property": "point defect", "of": {"defect": "Si on Ga's site"}, "method": {"name": "HSE06 supercell at one k-point, with the atoms held where r²SCAN left them after a search in PBEsol, and corrected for its size", "program": "VASP 6.6.1, with our DFT code for the band gap and the permittivities, and pydefect 0.10.1 for the correction", "known_error": "Twenty donors' levels were 0.13 eV from measured ones on average, but the eight deeper than 0.1 eV were 0.3 off and the worst 1.2."}, "notes": ["Charges from +1 to −1 were calculated, in a supercell of 60 atoms whose images lie 9.5 Å apart. There, at one mean-value k-point, away from Γ, VASP relaxed nine defect structures with PBEsol, and then, with r²SCAN, the best at each charge that the defect held. A relaxation stops, often at its first step in the second functional, once it is predicted to gain under 4 meV more in the first or 8 meV in the second, and that gain is counted. One that runs out of steps may have up to 50 meV left. The size correction (after Kumagai and Oba) uses a static permittivity of 25 to 42 by axis.", "Only the nearest neighbours are listed, so longer bonds may be left out.", "The remaining notes are on the crystal's structure and ground state.", "The gap in r²SCAN is typically 20 to 30% too narrow, by our tests."], "caution": "Some of these results are doubtful; see the notes after them.", "values": {"host_band_gap_eV": 5.47, "stable_charges": null, "transition_levels": [{"charges": "+1/0", "above_valence_band_eV": null, "below_conduction_band_eV": null}]}, "structure": {"cell": {"a": 5.531, "c": 13.351}, "sites": [["La", "6a", 0, 0, 0.25], ["Ga", "6b", 0, 0, 0], ["O", "18e", 0.4389, 0, 0.25]], "relaxed_in": "r²SCAN", "starting_structure": "a calculated one from the Materials Project"}, "ground_state": {"method": "r²SCAN", "program": "our DFT code", "energy_above_hull_meV_per_atom": 0, "magnetic_order": "none"}, "notes_on_the_results": {"notes": ["VASP then ran HSE06 on two of the defect's structures and on the perfect cell, with the atoms held. Those are the states that were stable in r²SCAN or might become so, and the hybrid hasn't tested any other charge. The valence-band top is the perfect cell's highest level, moved by r²SCAN's step from its k-point to the true top, and the gap of 5.5 eV is HSE06's by our DFT code.", "The study in r²SCAN has these doubts. At a charge of 0 the electron settles on La, whose empty 4f levels r²SCAN puts too low, so that charge's energy and levels aren't settled. The hybrid ran only on its structures, so a level beside a charge of 0 isn't settled here either.", "As the Fermi level rises through the gap, the defect's charge seems to go from +1 to 0. (+1/0) is shallow: no deeper state of its electron was found, and a hydrogen-like model with a calculated band mass of 0.49 free-electron masses binds it by under 0.01 eV. No negative state was found to be stable in the gap (but no starting structure put a second electron into the first one's distortion).", "Counting from the valence-band top, the study from r²SCAN's energies, in the same gap, has (+1/0) at 5.37 eV. That study's energy at a charge of 0 isn't plain r²SCAN's, whose self-interaction tends to spread a carrier. The trapped electron's energy is taken from its orbital, as calculated in the same structure without that carrier. Not all of that study's levels are settled.", "At a charge of +1, it has 6 O at 1.83 Å, where Ga had 6 O at 1.98 Å.", "Much of the conduction-band bottom lies on La, whose 4f levels r²SCAN misplaces, so the defect's levels are less sure than usual. At a charge of −1 the extra electrons spread widely from each of the search's usual starting structures that settled in PBEsol, whose conduction band lies too low. So four distorted starting structures were relaxed again at a k-point where that band lies 0.41 eV higher. The lowest structure that kept those electrons localised was relaxed in r²SCAN at the usual k-point, and kept them there too.", "HSE06 often makes so wide a gap too narrow, by a few tenths of an eV or, in the widest, by over 2 eV, so levels may lie further from one edge or both than is given, and one just inside the true gap may be missed.", "Another form of this crystal is 1 meV per atom lower, so this one may be unstable to a distortion that this supercell can't hold."]}, "run_times": {"this_property": ["Our DFT code, r²SCAN single point (10 atoms, 80 k-points): 5 s on 4 vCPUs (AMD EPYC).", "Our DFT code, HSE06 single point with band energies (10 atoms, 50 k-points, bands at 1 k-point): 29 s on 16 vCPUs (AMD EPYC).", "Our DFT code, r²SCAN single point with band energies (10 atoms, 243 k-points, bands at 4 k-points): 6 s on 4 vCPUs (AMD EPYC).", "Our DFT code, r²SCAN DFPT Γ-point phonons, permittivity and Born charges with their ground state (10 atoms, 80 k-points, further k-points of its own for the field's response): 20 s on 16 vCPUs (AMD EPYC).", "pydefect, finite-size charge corrections, 18 runs: 2 to 3 s each on 4 vCPUs, summing to 42 s.", "Its runs, timed or not, include those on the perfect crystal, and the semilocal search for the defect's structures."]}}